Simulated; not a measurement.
{"formula": "KSrBi", "space_group": "Pnma", "property": "orbital make-up of the electronic states", "method": {"name": "r²SCAN+rVV10, with Löwdin's projections of the states", "program": "our DFT code", "known_error": "In our tests on 61 crystals, our DFT code and VASP agreed within 0.05 eV on a centre and 1 point on a share nine times in ten, but another choice of orbitals often changes a share by 10 to 60% of itself, and typically moves a centre by 0.1 eV, or by 0.3 for an early metal's d and 0.7 for a metal's p."}, "notes": ["Our DFT code projects the states on free atoms' orbitals, made orthogonal by Löwdin's method, and our own script averages over energy, so counts and shares are approximate.", "A shell's centre is the mean energy of the middle 80% of its filled states, over all its element's atoms, and its marks are the means around their 10% and 90% points. Its count includes its share of the bonds, so a formally empty shell has one too.", "Energies are from the valence-band top, and states are counted down to −17 eV. A shell may have gaps between its marks, so its centre is a mean and needn't be a level. Weight in a distant band can pull a mark far out, and the centre too.", "The shares of the highest filled and the lowest empty state are means over any states that are degenerate with them. Those within 0.3 eV can differ, since a flatter band nearby can outweigh that state.", "The empty d shell of Sr is projected on for the shares, and not for the counts.", "The d shell of Sr is wide enough to take in part of the neighbours' states, so its weight in the filled states can be too high.", "These states are calculated without spin–orbit coupling, which would split Bi 6p.", "The remaining notes are on the crystal's structure and ground state.", "Without spin–orbit coupling, the gap in r²SCAN+rVV10 of a compound of Pb, Bi or Po can be far wider than the real one, as it is in PbTe and Bi₂Te₃.", "With spin–orbit coupling a gap in r²SCAN+rVV10 is usually too narrow, so it needn't be nearer the real one than the gap without."], "caution": "Some of these results are doubtful; see the notes after them.", "structure": {"cell": {"a": 8.99, "b": 5.53, "c": 9.904}, "sites": [["K", "4c", 0.0137, 0.25, 0.1786], ["Sr", "4c", 0.1543, 0.25, 0.5811], ["Bi", "4c", 0.2782, 0.25, 0.8992]], "relaxed_in": "r²SCAN+rVV10", "starting_structure": "a calculated one from the Open Quantum Materials Database"}, "values": {"filled_shells": {"K 3p": {"electrons_per_atom": 6.0, "centre_eV": -14.44, "lower_mark_eV": -14.5, "upper_mark_eV": -14.4}, "Bi 6s": {"electrons_per_atom": 1.8, "centre_eV": -9.16, "lower_mark_eV": -9.3, "upper_mark_eV": -9.1}, "Bi 6p": {"electrons_per_atom": 4.9, "centre_eV": -0.55, "lower_mark_eV": -1.4, "upper_mark_eV": -0.1}}, "shares_within_0.3_eV_of_the_valence_band_top_percent": {"Bi 6p": 79, "Sr 4d": 17, "the rest": 4}, "shares_within_0.3_eV_of_the_conduction_band_bottom_percent": {"Bi 6s": 25, "Bi 6p": 5, "Sr 4d": 4, "the rest": 65}, "shares_of_the_highest_filled_state_percent": {"Bi 6p": 74, "Sr 4d": 24, "the rest": 2}, "shares_of_the_lowest_empty_state_percent": {"Bi 6s": 27, "Sr 4d": 1, "the rest": 72}}, "ground_state": {"method": "r²SCAN+rVV10", "program": "our DFT code", "energy_above_hull_meV_per_atom": 0, "magnetic_order": "none"}, "notes_on_the_results": {"notes": ["The highest energy at which K 3p holds most of the states is −14.40 eV, and the next band begins 5.00 eV above that.", "The rest of the states lies in shells that aren't named, such as most elements' outer s, or in no orbital, as between the atoms. At the conduction-band bottom it is so large that the named shells are a poor description. Most metals' empty p shells aren't projected on, so their neighbours' counts and shares take in part of that weight."]}, "run_times": {"this_property": ["Our DFT code, r²SCAN+rVV10 single point with density of states, 2 runs (12 atoms, 45 k-points, 420-point k-mesh for the density of states): 29 to 33 s each on 16 vCPUs (AMD EPYC).", "Of these, the runs added for the analysis of the shells (methods run: r²SCAN+rVV10) used 7.7 vCPU-minutes.", "Of these, the runs added for the analysis of the band edges (methods run: r²SCAN+rVV10) used 8.8 vCPU-minutes.", "A calculation may also rest on runs that weren't added for it."]}}